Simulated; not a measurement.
{"series": "The residual resistivity of Ir (fcc) with Nb on sites of Ir", "what_changes": "their number", "about": "These values are gathered from the members' own records, and the series may have further members that aren't given here. A pair of members is compared in the methods that have both. The methods disagree on it if two put it in opposite orders, each by more than any stated margin, and it's otherwise too close to tell if one is within that margin. Signs are counted likewise. A percentage is null where the mean size is within the margin. Agreement between methods doesn't show that they're right.", "quantities": [{"quantity": "the residual resistivity, in µΩ·cm", "methods_and_checks": ["The Kubo–Greenwood formula on plane-wave DFT in VASP, with our own extrapolation from an added scattering rate η to none, in three random supercells of about 200 sites, with their atoms at rest after relaxations by a learned potential and then PBEsol. The cells' scatter leaves a value unsure by several per cent or more, in all the methods alike, so close members' order is unsure. We didn't calculate whether a crystal would hold so much disorder. We compared about 680 of our results with about 3 defects for each 100 sites, in PBEsol, with the dilute limit by another method and program, which they needn't match exactly. In hosts with ample carriers, about 530 defects with no spin gave a median of 0.99 times that limit, with four fifths between 0.78 and 1.22 times, and all between 0.3 and 2.5. Another 70 weak scatterers, whose limit is under 5 µΩ·cm, gave 0.8 to 2.3 times, and 34 that were run with spin 0.2 to 1.9. In semimetals and other hosts with few carriers, 46 gave 0.1 to 3.3 times. That leaves out the cases that we call unresolved and ten whose guests lay in another place, and no larger amount was compared. The functionals share these errors, so their spread is no bound on them. This method narrowly passed its lab check on crystals. r²SCAN (or PBEsol, for three with moments) was off by a factor of 1.32 on average, where our limit for passing is 1.35, against the measured residual resistivities of 21 crystals with 2 to 26% of vacancies or solutes. It gave 0.6 to 1.3 times the measured value, but 3.5 times for one nitride whose perfect crystal is unstable. It put in the right order all ten pairs that differ only in amount, and whose measured values differ by over 20%. None had interstitials or exchanged atoms, and none was of NiAl, TiN, Ru, Mo, Rh or Ir."], "members": [{"member": "2.9 for each 100 of all its sites", "note": "Spin–orbit coupling, which these values lack, raised the resistivity of a lone defect of their sort by 23% in our other runs.", "r²SCAN": 7.8, "PBEsol": 7.2, "LDA": 7.3}, {"member": "5.8 for each 100 of all its sites", "note": "Spin–orbit coupling, which these values lack, raised the resistivity of a lone defect of their sort by 23% in our other runs.", "r²SCAN": 17.1, "PBEsol": 16.0, "LDA": 16.0}, {"member": "12.0 for each 100 of all its sites", "note": "Spin–orbit coupling, which these values lack, raised the resistivity of a lone defect of their sort by 23% in our other runs.", "r²SCAN": 35.0, "PBEsol": 33.7, "LDA": 33.2}], "agreement": {"margin": 2.0, "all methods": {"on_each_member's_sign": {"agree": 3, "disagree": 0}, "on_each_pair's_order": {"agree": 3, "disagree": 0}}, "PBEsol against r²SCAN": {"on_each_member's_sign": {"agree": 3, "disagree": 0}, "on_each_pair's_order": {"agree": 3, "disagree": 0}, "mean_difference": -1.0, "mean_absolute_difference_as_percent_of_the_mean_size": 5.0, "mean_absolute_difference_in_changes_between_members_as_percent_of_their_mean_size": 2.6}, "LDA against r²SCAN": {"on_each_member's_sign": {"agree": 3, "disagree": 0}, "on_each_pair's_order": {"agree": 3, "disagree": 0}, "mean_difference": -1.13, "mean_absolute_difference_as_percent_of_the_mean_size": 5.7, "mean_absolute_difference_in_changes_between_members_as_percent_of_their_mean_size": 4.8}}}]}